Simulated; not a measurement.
{"reaction": "SiHMe3 + HF → SiMe3F + H2", "what": "Exchange of H in trimethylsilane with HF, in the gas", "ligands": {"Me": "methyl"}, "about": "Each species is calculated as one uncharged molecule in vacuum, in its lowest form found, whatever its form in a real solid, liquid or vapour. Molecules are chosen to fill series, and some have never been made.", "series": ["Exchange of X in SiMe3X with HF, in the gas", "Exchange of H in SiHZ3 with HF, in the gas", "Exchange of H in SiHMe3 with a co-reactant, in the gas"], "method": {"program": "The DFT code, in Gaussian basis sets, with all electrons and scalar relativity (X2C).", "structures": "Shapes, conformers and spins were searched with the learned potential OrbMol-v2. The lowest few of each spin were then relaxed in PBE0-D3(BJ), which also gave the harmonic vibrations. That used x2c-TZVPPall on C and H, and the energies' basis on other atoms.", "energies": "Single points on those structures, each with a search for lower electronic states, in x2c-TZVPPall (quadruple zeta from K on) with added diffuse functions, and with no counterpoise correction. Open shells are unrestricted, and so is a singlet where that lowers it. Each species has the spin that is lowest in ωB97M-V, which is the main method. ωB97M(2) is a double hybrid.", "CCSD(T)": "On restricted Hartree–Fock orbitals, in x2c-TZVPPall, plus MP2's change on going to x2c-QZVPPall with added diffuse functions. Hf to Hg instead have cc-pwCVTZ-PP and cc-pwCVQZ-PP, with core potentials. The valence is correlated, with any shells just under it, and the rest is frozen. It isn't extrapolated to a complete basis.", "thermal_terms": "An ideal gas at 1 bar, of rigid rotors with PBE0-D3(BJ)'s unscaled harmonic vibrations. The entropy of modes under about 100 cm⁻¹ is damped by Grimme's formula. Only one conformer counts, so entropies and free energies of floppy molecules are rough. All the methods share these terms, and the spin–orbit shift.", "charges_and_bond_orders": "Intrinsic charges and spin populations come from the DFT code's own form of intrinsic atomic orbitals, and bond orders are Wiberg–Mayer indices in similar orbitals.", "spin_orbit_coupling": "Only degenerate radicals' first-order lowering is counted, from their PBE0 orbitals, or for a free atom from the DFT code's built-in PBE atom."}, "check_against_measurements": "On 30 measured exchange enthalpies (nearly all the mean, per ligand, of replacing all of a centre's halides, methyls or hydrides with HF or water), ωB97M-V is off by a mean of 5 kJ/mol (11%), and passes the marks that were set beforehand. Its changes between like molecules are 19% off, and 58 of the 58 clear ones have the right sign. The other methods' mean errors are PBE0-D3(BJ) 15% on 32, r²SCAN-D4 10% on 32, ωB97M(2) 9.7%, CCSD(T) 7.6%. Cases that the two ωB97M functionals were probably fitted to don't count for those.", "check_of_the_search": "Of 139 random reactions that were searched again, with 2.5 times the effort and other random starts, 0 of 263 species and 2 of 32 saddles came out over 4 kJ/mol lower. The largest fall in a barrier was 41 kJ/mol (13%). The reaction enthalpies moved by a mean of 0.1 kJ/mol (0.04%). That leaves out 1 whose repeat hadn't ended.", "products_less_reactants": {"enthalpy_at_298_K_kJ_per_mol": {"ωB97M-V": -142.0, "PBE0-D3(BJ)": -131.3, "r²SCAN-D4": -147.8, "ωB97M(2)": -139.8, "CCSD(T)": -140.9}, "agreement": "The 5 values agree on its sign. They span 16 kJ/mol, or 12% of ωB97M-V's.", "its_parts_kJ_per_mol": {"ωB97M-V electronic energy": -131.7, "spin–orbit shift": 0.0, "PBE0-D3(BJ) zero-point energy": -12.6, "heating to 298 K": 2.3}, "PBE0-D3(BJ)_entropy_at_298_K_J_per_mol_K": -22, "ωB97M-V_Gibbs_energy_at_1_bar_kJ_per_mol": {"298 K": -135, "500 K": -131, "700 K": -128}, "D3(BJ)_dispersion's_part_of_PBE0's_value_kJ_per_mol": -0.6}, "barrier": {"path": "One step, in the reactant's spin, in which one molecule of the co-reactant binds to the centre, and passes a hydrogen to the leaving ligand's donor atom. No other mechanism was searched, and one may be faster. Any complex of the two reactants isn't calculated here. Where a Lewis acid meets a base such as NH3 or H2O, the barrier from their complex can be higher by 100 kJ/mol or more.", "search": "It's the lowest found in 16 tries with the learned potential OrbMol-v2, refined in PBE0-D3(BJ). Only the potential's own saddle, which lies close by, was followed downhill to both sides.", "check_against_measurements": "This kind of step is unchecked, as the check had no such case. A check on 9 measured activation energies (of β-hydride elimination from alkyls of B, Al and Ga, and of the decay of SiH4, Si2H6 and GeH4) missed its marks, as only 5 gave a saddle in PBE0. With ωB97M-V added for such saddles, 9 of the same cases give one, and ωB97M-V is off by a mean of 10 kJ/mol (6.3%), and most on Si2H6, whose saddle lies under its products. Its changes between like molecules are 83% off, and too few are clear for a verdict.", "from_the_separate_reactants_to_the_saddle_without_tunnelling": {"enthalpy_at_298_K_kJ_per_mol": {"ωB97M-V": 112.1, "PBE0-D3(BJ)": 109.0, "r²SCAN-D4": 96.1, "ωB97M(2)": 119.6, "CCSD(T)": 126.0}, "agreement": "The 5 values agree on its sign. They span 30 kJ/mol, or 27% of ωB97M-V's.", "its_parts_kJ_per_mol": {"ωB97M-V electronic energy": 118.8, "spin–orbit shift": 0.0, "PBE0-D3(BJ) zero-point energy": -1.9, "heating to 298 K": -4.8}, "PBE0-D3(BJ)_entropy_at_298_K_J_per_mol_K": -133, "ωB97M-V_Gibbs_energy_at_1_bar_kJ_per_mol": {"298 K": 152, "500 K": 179, "700 K": 207}, "D3(BJ)_dispersion's_part_of_PBE0's_value_kJ_per_mol": -5.4}, "saddle_in_PBE0-D3(BJ)": {"imaginary_wavenumber_cm⁻¹": 960, "breaking": [{"bond": "F–H", "length_Å": 1.232, "order": 0.27}, {"bond": "Si–H", "length_Å": 1.745, "order": 0.36}], "forming": [{"bond": "H–H", "length_Å": 0.936, "order": 0.45}, {"bond": "Si–F", "length_Å": 2.022, "order": 0.25}], "moving_hydrogen's_intrinsic_charge_e": 0.28, "centre's_intrinsic_charge_e": 1.29, "atoms_Å": "Si 0.000 0.000 0.000; H -1.669 -0.315 -0.396; C 0.904 -1.319 0.948; H 1.054 -1.030 1.987; H 1.869 -1.524 0.478; H 0.329 -2.248 0.940; C 0.497 1.782 0.187; H 0.651 2.044 1.232; H -0.285 2.433 -0.209; H 1.409 1.978 -0.382; C 0.272 -0.412 -1.822; H -0.268 0.274 -2.479; H 1.338 -0.329 -2.055; H -0.044 -1.430 -2.061; F -1.235 0.227 1.585; H -1.743 -0.103 0.512"}}, "rates": {"method": "Transition-state theory for this one path, with no tunnelling or recrossing, for a free precursor molecule in 100 Pa of the co-reactant. It's capped where the step or its reverse would outrun the collisions of hard spheres 5 Å across. Where the two bind by over about 90 kJ/mol, most of the precursor can be held as their complex, and reacts more slowly than this. It's the forward rate alone, in the high-pressure limit, so a small molecule at a reactor's pressure can be far slower, and a surface far faster. The rates aren't checked against measurements, and an error of 10 kJ/mol changes one 8-fold at 300 °C. The methods share their entropies, whose error can be tenfold too, and isn't in the spread.", "200 °C": {"log10_of_the_rate_per_s": {"ωB97M-V": -9.4, "PBE0-D3(BJ)": -9.1, "r²SCAN-D4": -7.6, "ωB97M(2)": -10.2, "CCSD(T)": -10.9}, "spread_across_methods_in_powers_of_ten": 3.3, "in_ωB97M-V": {"set_by": "the saddle", "ΔH_kJ_per_mol": 111, "log10_of_the_prefactor_of_exp(−ΔH/RT)_per_s": 2.9}}, "300 °C": {"log10_of_the_rate_per_s": {"ωB97M-V": -7.2, "PBE0-D3(BJ)": -6.9, "r²SCAN-D4": -5.7, "ωB97M(2)": -7.9, "CCSD(T)": -8.5}, "spread_across_methods_in_powers_of_ten": 2.7, "in_ωB97M-V": {"set_by": "the saddle", "ΔH_kJ_per_mol": 111, "log10_of_the_prefactor_of_exp(−ΔH/RT)_per_s": 3.0}}, "400 °C": {"log10_of_the_rate_per_s": {"ωB97M-V": -5.6, "PBE0-D3(BJ)": -5.4, "r²SCAN-D4": -4.4, "ωB97M(2)": -6.2, "CCSD(T)": -6.7}, "spread_across_methods_in_powers_of_ten": 2.3, "in_ωB97M-V": {"set_by": "the saddle", "ΔH_kJ_per_mol": 112, "log10_of_the_prefactor_of_exp(−ΔH/RT)_per_s": 3.0}}}, "species": [{"species": "SiHMe3", "name": "trimethylsilane", "formula": "C3H10Si", "spin": "singlet", "starts_relaxed": {"by the learned potential": 16, "by DFT, until clearly higher": 1}, "in_PBE0-D3(BJ)": {"bonds_to_the_centre": [{"ligand": "H", "count": 1, "distances_Å": {"Si–H": 1.493}, "bond_order": 0.92, "relaxed_force_constant_N_per_m": 271, "ligand's_intrinsic_charge_e": -0.16}, {"ligand": "Me", "count": 3, "distances_Å": {"Si–C": 1.873}, "bond_order": 0.91, "relaxed_force_constant_N_per_m": 285, "ligand's_intrinsic_charge_e": -0.29}], "angles_degrees": {"C–Si–C": [110], "C–Si–H": [109]}, "centre's_charge_e": {"intrinsic": 1.03, "Bader": 2.81}, "dipole_moment_D": 0.59, "highest_filled_level_eV": -8.54, "orbital_gap_eV": 8.36, "zero_point_energy_kJ_per_mol": 311.5, "entropy_at_298_K_J_per_mol_K": 331, "strongest_harmonic_infrared_bands_[cm⁻¹,km/mol]": [[868, 61], [911, 317], [1273, 77], [2176, 158], [3130, 58]], "atoms_Å": "Si 0.000 0.000 0.000; H -1.474 -0.203 0.126; C 0.868 -1.176 1.171; H 0.572 -0.993 2.206; H 1.953 -1.056 1.107; H 0.632 -2.216 0.934; C 0.400 1.775 0.447; H 0.096 2.003 1.471; H -0.112 2.474 -0.218; H 1.474 1.962 0.366; C 0.504 -0.354 -1.769; H -0.006 0.313 -2.466; H 1.581 -0.216 -1.899; H 0.263 -1.381 -2.051"}}, {"species": "HF", "name": "hydrogen fluoride", "formula": "HF", "smiles": "F", "spin": "singlet"}, {"species": "SiMe3F", "name": "fluorotrimethylsilane", "formula": "C3H9FSi", "spin": "singlet", "starts_relaxed": {"by the learned potential": 16, "by DFT, until clearly higher": 1}, "in_PBE0-D3(BJ)": {"bonds_to_the_centre": [{"ligand": "Me", "count": 3, "distances_Å": {"Si–C": 1.86}, "bond_order": 0.87, "relaxed_force_constant_N_per_m": 297, "ligand's_intrinsic_charge_e": -0.3}, {"ligand": "F", "count": 1, "distances_Å": {"Si–F": 1.615}, "bond_order": 0.65, "relaxed_force_constant_N_per_m": 473, "ligand's_intrinsic_charge_e": -0.57}], "angles_degrees": {"C–Si–C": [112], "C–Si–F": [107]}, "centre's_charge_e": {"intrinsic": 1.48, "Bader": 2.98}, "dipole_moment_D": 1.84, "highest_filled_level_eV": -8.59, "orbital_gap_eV": 8.31, "zero_point_energy_kJ_per_mol": 297.4, "entropy_at_298_K_J_per_mol_K": 352, "strongest_harmonic_infrared_bands_[cm⁻¹,km/mol]": [[767, 56], [867, 258], [913, 175], [1279, 124], [3134, 46]], "atoms_Å": "Si 0.000 0.000 0.000; C 0.758 -0.578 -1.597; H 1.051 0.270 -2.221; H 0.049 -1.184 -2.166; H 1.647 -1.185 -1.412; C -0.429 -1.427 1.113; H 0.450 -2.041 1.320; H -0.827 -1.074 2.066; H -1.184 -2.067 0.650; C -1.467 1.104 -0.296; H -1.873 1.477 0.646; H -2.263 0.562 -0.813; H -1.193 1.964 -0.910; F 1.115 0.883 0.765"}}, {"species": "H2", "name": "hydrogen", "formula": "H2", "smiles": "[H][H]", "spin": "singlet"}], "run_times": ["search over shapes, conformers and spins, with the learned potential OrbMol-v2, 4 runs (2 to 14 atoms): 10 to 21 s each on 4 vCPUs (AMD EPYC).", "PBE0-D3(BJ) relaxations and vibrations, in the DFT code, 4 runs (2 to 14 atoms): 3 to 35 s each on 4 vCPUs (AMD EPYC).", "single points in four functionals, with PBE0's charges and bond orders, in the DFT code, 5 runs (2 to 16 atoms): 9 to 65 s each on 4 vCPUs (AMD EPYC).", "CCSD(T) in a triple-zeta basis, and MP2 in a quadruple-zeta one, in the DFT code, 3 runs (14 to 16 atoms): 14 to 34 s each on 16 vCPUs (AMD EPYC).", "CCSD(T) in a triple-zeta basis, and MP2 in a quadruple-zeta one, in the DFT code, 2 runs (2 atoms): 3 s each on 4 vCPUs (AMD EPYC).", "search for the saddle point, with the learned potential OrbMol-v2 (16 atoms): 116 s on 4 vCPUs (AMD EPYC).", "PBE0-D3(BJ) saddle search and vibrations, in the DFT code (16 atoms): 41 s on 4 vCPUs (AMD EPYC)."]}